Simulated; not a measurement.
{"formula": "Nb5GaB2", "space_group": "I4/mcm", "property": "orbital make-up of the electronic states", "method": {"name": "r²SCAN, with Löwdin's projections of the states", "program": "our DFT code", "known_error": "In our tests on 61 crystals, our DFT code and VASP agreed within 0.05 eV on a centre and 1 point on a share nine times in ten, but another choice of orbitals often changes a share by 10 to 60% of itself, and typically moves a centre by 0.1 eV, or by 0.3 for an early metal's d and 0.7 for a metal's p."}, "notes": ["Our DFT code projects the states on free atoms' orbitals, made orthogonal by Löwdin's method, and our own script averages over energy, so counts and shares are approximate.", "A shell's centre is the mean energy of the middle 80% of its filled states, over all its element's atoms, and its marks are the means around their 10% and 90% points. Its count includes its share of the bonds, so a formally empty shell has one too.", "Energies are from the Fermi level, and states are counted down to −17 eV. A shell may have gaps between its marks, so its centre is a mean and needn't be a level. Weight in a distant band can pull a mark far out, and the centre too.", "Densities of states are of both spins, and are converged to about 5%, except beside narrow peaks and in dips. Those at the Fermi level are averaged over about 0.1 eV, so beside a steep edge they take in its tail.", "The rest of the states lies in shells that aren't named, such as most elements' outer s, or in no orbital, as between the atoms. Most metals' empty p shells aren't projected on, so their neighbours' counts and shares take in part of that weight."], "structure": {"cell": {"a": 6.282, "c": 11.769}, "sites": [["Nb", "4c", 0, 0, 0], ["Nb", "16l", 0.1707, 0.6707, 0.1339], ["Ga", "4a", 0, 0, 0.25], ["B", "8h", 0.387, 0.887, 0]], "relaxed_in": "r²SCAN", "starting_structure": "a calculated one from the Alexandria database"}, "values": {"filled_shells": {"Nb 4d": {"electrons_per_atom": 4.1, "centre_eV": -2.04, "lower_mark_eV": -5.4, "upper_mark_eV": -0.5}, "Ga 4s": {"electrons_per_atom": 1.0, "centre_eV": -6.89, "lower_mark_eV": -7.4, "upper_mark_eV": -3.3}, "Ga 4p": {"electrons_per_atom": 2.4, "centre_eV": -2.25, "lower_mark_eV": -4.4, "upper_mark_eV": -0.8}, "B 2p": {"electrons_per_atom": 2.5, "centre_eV": -3.08, "lower_mark_eV": -5.7, "upper_mark_eV": -1.2}}, "states_at_the_fermi_level_per_eV_per_atom": 0.48, "mean_states_per_eV_per_atom_in_ranges_from_the_fermi_level": {"−1.5 to 0 eV": 0.9, "−0.3 to 0 eV": 0.51, "0 to 0.3 eV": 0.46, "0 to 1.5 eV": 0.37}, "shares_at_the_fermi_level_percent": {"Nb 4d": 82, "B 2p": 7, "Ga 4p": 3, "the rest": 7}, "states_at_the_fermi_level_per_eV_per_atom_of_its_element": {"Nb 4d": 0.63, "Ga 4s": 0.016, "Ga 4p": 0.13, "B 2p": 0.14}}, "ground_state": {"method": "r²SCAN", "program": "our DFT code", "energy_above_hull_meV_per_atom": 18, "magnetic_order": "none"}, "notes_on_the_results": {"notes": ["Within 1.5 eV of the Fermi level the density of states, per eV and atom and averaged over about 0.1 eV, is highest (1.27) at −1.40 eV. It stays above half of that from −2.58 to −0.38 eV, which reaches beyond those 1.5 eV. Within 1.5 eV of the Fermi level it is lowest (0.22) at +0.55 eV."]}, "run_times": {"this_property": ["Our DFT code, r²SCAN single point with density of states (16 atoms, 7×7×7 k-mesh, 12×12×12 k-mesh for the density of states): 27 s on 16 vCPUs (AMD EPYC)."]}}